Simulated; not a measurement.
{"formula": "Sr2CaUP4", "space_group": "P2/m", "property": "refractive index and optical absorption", "method": {"name": "r²SCAN+rVV10 by independent particles, moved to HSE06's gap, without excitons, local fields, phonons or spin–orbit coupling", "program": "dft", "known_error": "In our tests on 54 crystals with direct gaps over 1.2 eV, it missed the refractive index measured below the gap by 3% on average, while Abbe numbers were about a quarter too high, and absorption near the edge was often only half the measured."}, "notes": ["The onsets share the error of HSE06's gap. In our three tests on gaps that end in an empty f level, HSE06 without spin–orbit coupling lay 0 to 1.1 eV above the measured optical gap.", "Coordinates of k are in the reciprocal axes of the conventional cell."], "caution": "Some of these results are doubtful; see the notes after them.", "values": {"refractive_index_at_long_wavelengths": 3.23, "electronic_permittivity": 10.5, "refractive_index_at_589_nm": 3.69, "refractive_index_at_589_nm_by_polarisation": {"along b": 3.38, "at 49° from c": 3.52, "at 30° from a": 4.18}, "birefringence_at_long_wavelengths": 0.35, "birefringence_at_589_nm": 0.801, "abbe_number": null, "onset_of_direct_absorption_at_1_per_μm_eV": 1.06, "onset_above_band_gap_eV": 0.59, "onset_of_direct_absorption_at_10_per_μm_eV": 1.74, "direct_absorption_at_589_nm_per_μm": 20, "efficiency_of_an_ideal_solar_cell_0.5_μm_thick_by_direct_absorption_percent": 8.3}, "structure": {"cell": {"a": 7.104, "b": 4.195, "c": 7.248, "beta": 109.11}, "sites": [["Sr", "1a", 0, 0, 0], ["Sr", "1e", 0.5, 0.5, 0], ["Ca", "1f", 0, 0.5, 0.5], ["U", "1g", 0.5, 0, 0.5], ["P", "2m", 0.2681, 0, 0.7159], ["P", "2n", 0.2823, 0.5, 0.2904]], "relaxed_in": "r²SCAN+rVV10", "starting_structure": "a calculated one from the Alexandria database"}, "ground_state": {"method": "r²SCAN+rVV10", "program": "dft", "energy_above_hull_meV_per_atom": 86, "magnetic_order": "none"}, "notes_on_the_results": {"notes": ["Every transition is moved up by 0.78 eV, which makes the least direct gap 1.02 eV, as in HSE06. The band gap in HSE06 is 0.47 eV, and without phonons nothing is absorbed between the two.", "The transition across r²SCAN+rVV10's least direct gap, at the zone-boundary point k = (0.5, 0, −0.5), is weak: its Kane energy 2|p|²/m is 0.07 eV, as a mean over polarisations. The first transition at that point whose mean Kane energy is 1 eV or more lies 2.23 eV higher.", "Some polarisation reaches 1 per μm at 1.02 eV, and at 1.40 eV all of them do, a spread of 0.38 eV. The first polarisation lies at 50° from a and the last at 33° from a, 83° apart.", "Up to 8 eV, the mean ε₂, smoothed by 0.1 eV, has peaks of 14 at 2.7 eV, 8.6 at 4.1 eV and 7.3 at 6.5 eV.", "Light of 589 nm lies above the direct gap, so the index there is the real part of a complex one, which we haven't tested and which can change fast with the wavelength. The mean index doesn't rise from 656 nm to 486, where it is 3.91 and 3.64, so it has no Abbe number.", "The mean indices, the absorption, its onsets and the efficiency are from n and k averaged over the three principal polarisations, whose permittivities are the eigenvalues of the complex tensor. The electronic permittivity is the mean of those eigenvalues in the static limit, and so needn't be the mean index squared. At 589 nm the three polarisations have indices of 3.38, 3.56 and 4.15, and coefficients 4πk/λ of 25, 13 and 23 per μm. The principal polarisations aren't all linear here, so their indices differ from those of linear ones, which give the birefringence. The onsets that are given for single polarisations are for linear ones, which needn't be these. Where the polarisations differ much, a real film or powder can be far from their mean, depending on its grains' size and orientation.", "Sunlight (AM1.5G) offers 66.8 mA/cm² above the band gap of 0.47 eV, of which a film 500 nm thick on a mirror, with no reflection at its front, absorbs 44.2 by direct transitions. With only the radiative loss of a perfect absorber with that gap, a film's efficiency would be 8.3%. With so indirect a gap a real film also absorbs with a phonon's help, as silicon does, and could be far more efficient. That is as uncertain as the absorption near the edge.", "The shift exceeds the gap that it corrects, so the strength of the absorption near the edge is uncertain. With an empty 5f shell, the real absorption can begin far under HSE06's gap. UO₃'s begins about 1 eV under it (Wei et al., Chem. Sci. 16, 6744, 2025), and uranyl salts absorb from 2.5 eV (Skrodzki et al., Sci. Rep. 8, 11629, 2018), though our HSE06 gives UO₂F₂ a gap of 5.0 eV. If p, d or f levels of uranium form a band edge, spin–orbit coupling mixes them, which can brighten a weak or forbidden transition, though not one that parity forbids, and can shrink the spread between polarisations. r²SCAN+rVV10 misplaces the f levels of uranium, so the transitions from or to them are unreliable.", "Spin–orbit coupling, which is left out, narrows the least direct gap by 0.23 eV, and may move the onsets by as much. A solar cell's efficiency could be far from this one.", "The remaining notes are on the crystal's structure and ground state.", "In r²SCAN+rVV10, a gap as narrow as this crystal's is often half the real one, or less."]}, "run_times": {"this_property": ["HSE06 single point with band energies (8 atoms, 80 k-points, bands at 4 k-points): 1.9 min on 16 vCPUs (Intel Xeon).", "r²SCAN+rVV10 single point with independent-particle optics (8 atoms, 150 k-points, 97 bands, k·p interpolation between the k-points): 2.0 min on 4 vCPUs (Intel Xeon).", "r²SCAN+rVV10 single point with independent-particle optics (8 atoms, 150 k-points, 1 k-point for the optics, 38 empty bands): 71 s on 4 vCPUs (Intel Xeon).", "Together these used 44 vCPU-minutes."]}}